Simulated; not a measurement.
{"formula": "BiVS2", "space_group": "P-1", "property": "Bader charges", "method": {"name": "r²SCAN, with Bader's analysis of the density", "program": "our DFT code", "known_error": "In our tests on over 100 crystals, our DFT code's and VASP's mean charges of an element differed by 0.01 e in the median, and by about 0.3 e at most, in perchlorates, where our DFT code's match a calculation with all the electrons."}, "notes": ["A Bader charge is not an oxidation state: in a salt it's usually smaller, and in an alloy it also counts how the atoms share the space.", "Our own script averages the atoms' charges, and gives any maximum of the density on a bond between two like atoms of a non-metal or metalloid to those atoms.", "Electrons between the atoms, as in an electride, count as an atom's unless the density has a maximum there.", "The values leave out spin–orbit coupling.", "The remaining notes are on the crystal's structure and ground state.", "Without a U, r²SCAN can turn an insulating sulfide or selenide with moments into a metal, as r²SCAN did GaV₄S₈ in our tests, though most such metals had no gap in HSE06 either.", "r²SCAN can give a metal moments that are too large, or that the real one lacks, and can choose the wrong order."], "structure": {"cell": {"a": 3.418, "b": 6.144, "c": 8.475, "alpha": 78.71, "beta": 88.47, "gamma": 89.93}, "sites": [["Bi", "2i", 0.1832, 0.2544, 0.4893], ["V", "2i", 0.2523, 0.7625, 0.0021], ["S", "2i", 0.2339, 0.375, 0.1565], ["S", "2i", 0.2563, 0.1299, 0.8304]], "relaxed_in": "r²SCAN", "starting_structure": "a calculated one from the Alexandria database"}, "values": {"mean_charges_e": {"Bi": 0.49, "V": 1.54, "S": -1.01}, "mean_basin_volumes_Å3": {"Bi": 30.3, "V": 9.5, "S": 23.7}}, "ground_state": {"method": "r²SCAN", "program": "our DFT code", "energy_above_hull_meV_per_atom": 53, "magnetic_order": "antiferromagnetic"}, "run_times": {"this_property": ["Our DFT code, r²SCAN single point with Bader charges (16 atoms, 288 k-points, spin-polarised): 79 s on 16 vCPUs (AMD EPYC)."]}}